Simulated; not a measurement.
{"material": "amorphous SiO₂/largely crystalline HfO₂ with an oxide layer of Ba, at 10.9×10¹⁴ cations/cm²", "family": "thinner and thicker dipole layers between amorphous silica and largely crystalline hafnia", "design": {"dopant": "Ba", "codopant": null, "share": 50, "cations": 12}, "added_cations_1e14_per_cm2": {"Ba": 10.88}, "method": "Learned potentials made this structure. NEP89 quenched the two films, and PET-MAD relaxed them, and then, with every mass set to 25 u, melted the middle of the stack at 5000 K, held it at 3200 K for 4.5 ps, cooled it to 1400 K in 9 ps and then to 100 K, and relaxed it. r²SCAN at 500 eV (PAW, Γ point, dipole correction) then relaxed it for up to 12 steps, towards 0.12 eV/Å. Atoms tagged 0 stayed where the potentials put them, and those tagged 2 moved as one body. The undoped stacks' and crystalline oxides' values were calculated beforehand in the DFT code, with the same PAW files. A threshold shift is the vacuum step of a blank, which is the same stack with a layer of HfO₂, less this stack's. The blank's layer has as many cations as this one. What HSE06 adds to the blank is taken from a blank with eight. No cell was tested for whether bonds still join the silica to the hafnia.", "check_against_measurements": "At this dose the method failed its check. With La, Al and Y, mean shifts from the blank were 0.37 V off, where predicting no shift gives 0.29, though the three came out in the measured order. From the stack with no layer, which wasn't the check's zero, they were 0.20 V off. The measured values were interpolated or scaled from other doses, and the other elements and quantities are unchecked at this one. No measured shift was compared for Ba.", "limits": "There is no silicon channel, gate metal or fixed charge, and the layer was put at the interface by hand. The potentials have no explicit long-range electrostatics. PET-MAD's energies favour large dipoles more than r²SCAN's do, so it probably exaggerates differences between layers. The slab's free faces can set its gap. The melt's height is fixed by an assumed volume for each oxide, which the added thickness mostly repeats.", "note": "This is one small glass. Its step scatters from glass to glass by 0.6 to 1.2 V, depending on the layer, so only the mean of many is a prediction. A state's shares are as the DFT code divides it among the atoms, and another division would give other shares.", "zero_of_the_shifts": "The blank only adds HfO₂ to HfO₂, which should shift nothing, yet its vacuum step lies 0.41 ± 0.05 V from that of the stack with no layer, for an unknown cause. So the zero of these shifts is unsure by about that much, and those from the blank were mostly more negative than the measured ones.", "threshold_shift_of_all_cells_V": {"mean": -1.905, "standard_error": 0.092, "cells": 128, "mean_from_the_stack_with_no_layer": -1.495}, "r2SCAN": {"vacuum_step_hafnia_less_silica_eV": -0.652, "slab_gap_eV": 3.956, "highest_filled_state_shares": {"Si": 0.02, "O": 0.93, "Hf": 0.0, "Ba": 0.04}, "lowest_empty_state_shares": {"Si": 0.0, "O": 0.4, "Hf": 0.6, "Ba": 0.0}, "threshold_shift_V": -0.394, "largest_force_left_eV_per_angstrom": 0.108, "dopants": {"Ba": {"effective_coordination_number": 5.3, "oxygen_bond_angstrom": 2.681, "share_of_its_oxygens_on_Si": 0.48, "share_of_its_oxygens_on_Hf": 0.57}}, "Si_O_Si_bridges": 41, "oxygens_on_one_Si": 14, "O_O_bonds": 0}, "structure_from_the_learned_potentials": {"cell_angstrom": [10.5, 10.5, 31.0], "elements": "Si O O Si Si Si Si O O Si Si O Si O O O O O O Si O O Si O O O O Si O Si O Si O O O O O O Si O O O Si O Si O Si Si O Si O Si Si O O Si O O O O O O O Si O Si O O O O O O O O O Hf Hf Hf O O O Hf O Hf O Hf O Hf Hf Hf O O O Hf O O Hf Hf O O Hf Hf O O O Hf O O Hf O O Hf O O O O O Hf Hf O O Hf O O Hf O O Hf Hf O O O O O O O O O O O Hf O O O O O O Ba O O Ba Ba Ba Ba Ba Ba Ba Ba Ba O O O O Ba O O O Ba", "tags": "000110000011010101110110011001011111011101001111100011011110010010101010121212222212222122112112112121211122111211212122112212222111211211211122111111111111111111111111", "positions_angstrom": [[0.76, 0.581, 5.732], [4.452, 4.374, 7.897], [8.65, 3.185, 6.621], [1.659, 1.736, 13.216], [4.696, 4.943, 11.783], [4.683, 7.5, 6.431], [5.706, 1.906, 5.824], [0.191, 9.733, 6.438], [2.17, 0.05, 5.079], [8.631, 1.666, 6.031], [5.949, 7.068, 10.317], [4.367, 7.276, 10.093], [9.533, 9.768, 7.581], [5.322, 3.705, 15.364], [4.379, 6.017, 5.818], [3.952, 5.979, 12.685], [1.183, 1.844, 6.657], [1.675, 0.193, 10.419], [1.542, 5.44, 15.768], [6.781, 0.391, 13.145], [5.341, 3.475, 5.559], [4.129, 10.015, 11.222], [1.117, 4.049, 15.16], [3.704, 10.429, 7.334], [3.813, 7.754, 7.787], [2.878, 1.773, 12.056], [5.364, 3.718, 12.632], [9.352, 4.511, 7.224], [2.787, 3.875, 5.921], [1.994, 2.408, 17.614], [4.206, 8.718, 5.44], [6.167, 3.47, 14.007], [10.214, 9.908, 9.036], [1.967, 3.146, 14.092], [6.616, 1.895, 13.878], [8.285, 10.444, 13.379], [7.197, 1.58, 5.281], [5.714, 10.132, 9.148], [3.24, 4.375, 9.024], [3.3, 3.376, 17.408], [8.646, 0.603, 7.274], [3.896, 4.232, 10.489], [1.56, 3.396, 6.868], [2.054, 3.38, 8.413], [3.089, 7.292, 9.115], [1.884, 0.462, 14.165], [9.029, 4.772, 13.343], [3.138, 0.756, 10.843], [1.88, 8.295, 9.394], [7.62, 7.162, 7.58], [9.89, 1.242, 5.038], [4.726, 0.668, 8.364], [5.7, 9.915, 10.778], [0.199, 1.764, 12.585], [8.622, 8.436, 7.576], [0.847, 9.329, 10.103], [7.064, 6.913, 9.101], [3.861, 1.426, 9.524], [10.065, 4.194, 14.534], [9.582, 4.357, 8.82], [0.354, 4.46, 6.589], [0.102, 8.588, 11.269], [4.675, 0.869, 5.104], [4.265, 4.461, 6.273], [6.09, 5.7, 11.142], [3.661, 10.243, 5.709], [2.448, 5.815, 9.028], [8.454, 5.859, 6.995], [9.135, 4.085, 11.916], [5.608, 1.663, 7.441], [6.59, 0.568, 11.483], [6.298, 7.531, 6.692], [7.333, 0.304, 19.906], [6.521, 1.513, 25.959], [4.999, 0.59, 21.569], [5.083, 1.512, 24.434], [5.136, 7.872, 18.047], [10.338, 5.008, 24.429], [6.195, 10.261, 24.147], [8.966, 5.006, 25.898], [3.669, 6.768, 23.954], [10.333, 1.512, 24.431], [8.407, 5.99, 18.947], [5.08, 8.513, 24.439], [3.667, 10.265, 23.951], [7.668, 10.26, 25.532], [8.927, 3.252, 23.946], [4.076, 5.858, 20.554], [7.671, 6.76, 25.532], [7.672, 3.257, 25.53], [7.104, 8.466, 18.259], [6.042, 6.634, 20.146], [3.71, 8.517, 25.912], [4.945, 4.566, 17.308], [7.912, 8.374, 21.344], [8.921, 6.762, 23.947], [3.798, 9.396, 21.347], [6.906, 10.436, 21.706], [1.269, 8.512, 25.959], [10.42, 4.892, 22.316], [2.418, 6.762, 25.536], [8.811, 3.233, 21.897], [6.204, 3.26, 24.138], [10.348, 1.638, 22.165], [7.651, 4.979, 21.706], [0.236, 10.202, 21.528], [0.955, 3.26, 24.139], [6.527, 5.008, 25.959], [8.137, 9.332, 16.642], [5.438, 8.511, 22.325], [5.071, 5.43, 22.275], [2.42, 3.26, 25.533], [6.789, 3.934, 17.737], [2.891, 7.53, 21.324], [0.947, 6.762, 24.146], [0.129, 7.012, 20.088], [0.945, 10.263, 24.145], [1.039, 6.558, 21.73], [2.416, 10.263, 25.535], [8.962, 8.512, 25.902], [1.248, 2.673, 19.018], [6.776, 6.807, 22.031], [3.711, 1.512, 25.908], [3.676, 3.258, 23.95], [7.107, 4.699, 19.628], [6.196, 6.763, 24.148], [1.274, 5.009, 25.959], [10.332, 8.513, 24.432], [5.087, 5.009, 24.435], [9.905, 10.219, 16.243], [4.35, 8.945, 16.656], [7.579, 1.719, 22.235], [8.918, 10.263, 23.945], [8.508, 3.284, 19.941], [2.102, 0.004, 21.141], [6.522, 8.511, 25.962], [0.218, 8.425, 22.37], [5.65, 6.33, 16.718], [1.269, 1.515, 25.96], [9.595, 7.983, 17.576], [8.853, 7.914, 19.436], [2.231, 5.097, 20.807], [3.715, 5.011, 25.904], [8.961, 1.507, 25.904], [5.584, 9.994, 13.672], [10.043, 9.783, 19.765], [7.209, 0.589, 16.791], [10.133, 8.768, 13.762], [2.5, 0.912, 17.395], [5.016, 4.258, 19.527], [9.511, 6.243, 10.549], [9.569, 2.145, 10.412], [1.472, 9.164, 17.571], [4.135, 0.908, 15.229], [1.105, 5.316, 18.355], [5.196, 7.569, 14.303], [8.276, 5.907, 16.315], [9.199, 1.712, 14.875], [2.341, 2.694, 21.579], [0.86, 2.974, 16.466], [4.355, 9.174, 19.504], [9.212, 6.349, 13.259], [7.697, 8.126, 15.225], [9.203, 1.45, 18.456], [7.569, 4.347, 14.092], [3.73, 6.369, 18.53], [6.364, 8.446, 11.093], [5.377, 1.014, 18.601]]}, "structure_after_r2SCAN": {"cell_angstrom": [10.5, 10.5, 31.0], "elements": "Si O O Si Si Si Si O O Si Si O Si O O O O O O Si O O Si O O O O Si O Si O Si O O O O O O Si O O O Si O Si O Si Si O Si O Si Si O O Si O O O O O O O Si O Si O O O O O O O O O Hf Hf Hf O O O Hf O Hf O Hf O Hf Hf Hf O O O Hf O O Hf Hf O O Hf Hf O O O Hf O O Hf O O Hf O O O O O Hf Hf O O Hf O O Hf O O Hf Hf O O O O O O O O O O O Hf O O O O O O Ba O O Ba Ba Ba Ba Ba Ba Ba Ba Ba O O O O Ba O O O Ba", "tags": "000110000011010101110110011001011111011101001111100011011110010010101010121212222212222122112112112121211122111211212122112212222111211211211122111111111111111111111111", "positions_angstrom": [[0.76, 0.581, 5.732], [4.452, 4.374, 7.897], [8.65, 3.185, 6.621], [1.768, 1.624, 13.261], [4.754, 4.888, 11.794], [4.683, 7.5, 6.431], [5.706, 1.906, 5.824], [0.191, 9.733, 6.438], [2.17, 0.05, 5.079], [8.631, 1.666, 6.031], [5.959, 7.038, 10.313], [4.378, 7.242, 10.094], [9.533, 9.768, 7.581], [5.419, 3.532, 15.357], [4.379, 6.017, 5.818], [4.031, 5.922, 12.713], [1.183, 1.844, 6.657], [1.675, 0.149, 10.458], [1.572, 5.29, 15.822], [6.908, 0.314, 13.096], [5.341, 3.475, 5.559], [4.156, 10.008, 11.224], [1.196, 3.883, 15.213], [3.704, 10.429, 7.334], [3.813, 7.754, 7.787], [2.903, 1.777, 12.028], [5.46, 3.664, 12.619], [9.352, 4.511, 7.224], [2.787, 3.875, 5.921], [2.186, 2.206, 17.613], [4.206, 8.718, 5.44], [6.258, 3.373, 13.992], [10.239, 9.915, 9.021], [2.08, 3.012, 14.16], [6.72, 1.802, 13.851], [8.43, 10.417, 13.276], [7.197, 1.58, 5.281], [5.716, 10.126, 9.137], [3.25, 4.359, 9.034], [3.478, 3.175, 17.38], [8.646, 0.603, 7.274], [3.927, 4.212, 10.493], [1.56, 3.396, 6.868], [2.054, 3.38, 8.413], [3.102, 7.274, 9.114], [2.123, 0.314, 14.115], [9.133, 4.634, 13.387], [3.145, 0.733, 10.842], [1.912, 8.292, 9.393], [7.62, 7.162, 7.58], [9.89, 1.242, 5.038], [4.726, 0.668, 8.364], [5.718, 9.893, 10.766], [0.274, 1.631, 12.718], [8.622, 8.436, 7.576], [0.851, 9.296, 10.087], [7.061, 6.893, 9.091], [3.847, 1.411, 9.516], [10.141, 3.998, 14.577], [9.582, 4.357, 8.82], [0.354, 4.46, 6.589], [0.067, 8.533, 11.212], [4.675, 0.869, 5.104], [4.265, 4.461, 6.273], [6.127, 5.669, 11.134], [3.661, 10.243, 5.709], [2.459, 5.8, 9.033], [8.454, 5.859, 6.995], [9.199, 3.964, 11.952], [5.608, 1.663, 7.441], [6.645, 0.527, 11.452], [6.298, 7.531, 6.692], [7.692, -0.172, 19.986], [6.789, 1.102, 25.996], [5.33, 0.188, 21.606], [5.351, 1.101, 24.47], [5.39, 7.597, 18.02], [10.606, 4.596, 24.466], [6.463, 9.85, 24.184], [9.234, 4.595, 25.934], [3.937, 6.356, 23.991], [10.601, 1.1, 24.468], [8.743, 5.651, 18.994], [5.348, 8.102, 24.476], [3.935, 9.854, 23.988], [7.936, 9.849, 25.568], [9.195, 2.84, 23.983], [4.377, 5.488, 20.583], [7.939, 6.348, 25.569], [7.94, 2.845, 25.566], [7.361, 8.097, 18.271], [6.347, 6.252, 20.196], [3.978, 8.106, 25.948], [5.157, 4.363, 17.324], [8.22, 7.963, 21.424], [9.189, 6.35, 23.984], [4.103, 9.022, 21.371], [7.225, 10.002, 21.79], [1.537, 8.101, 25.996], [10.729, 4.481, 22.348], [2.686, 6.35, 25.573], [9.041, 2.837, 21.931], [6.472, 2.849, 24.175], [10.616, 1.243, 22.192], [7.946, 4.593, 21.739], [0.579, 9.815, 21.618], [1.222, 2.848, 24.175], [6.795, 4.597, 25.996], [8.422, 9.089, 16.736], [5.727, 8.114, 22.365], [5.346, 5.031, 22.301], [2.688, 2.848, 25.57], [7.041, 3.776, 17.689], [3.199, 7.159, 21.349], [1.215, 6.35, 24.182], [0.391, 6.651, 20.175], [1.213, 9.851, 24.182], [1.337, 6.175, 21.785], [2.684, 9.852, 25.572], [9.23, 8.1, 25.939], [1.485, 2.437, 19.05], [7.064, 6.399, 22.088], [3.979, 1.101, 25.945], [3.944, 2.847, 23.987], [7.387, 4.365, 19.62], [6.464, 6.351, 24.185], [1.542, 4.598, 25.996], [10.6, 8.101, 24.468], [5.355, 4.598, 24.472], [10.156, 9.982, 16.232], [4.58, 8.695, 16.663], [7.857, 1.304, 22.299], [9.186, 9.851, 23.982], [8.639, 2.831, 19.971], [2.431, -0.34, 21.228], [6.79, 8.1, 25.999], [0.526, 8.027, 22.429], [5.879, 6.103, 16.65], [1.537, 1.104, 25.997], [9.873, 7.754, 17.653], [9.138, 7.585, 19.512], [2.525, 4.748, 20.822], [3.983, 4.599, 25.941], [9.229, 1.095, 25.941], [5.752, 9.883, 13.659], [10.401, 9.397, 19.858], [7.528, 0.362, 16.928], [10.281, 8.687, 13.736], [2.637, 0.698, 17.362], [5.294, 3.88, 19.542], [9.511, 6.142, 10.597], [9.603, 2.001, 10.542], [1.76, 8.893, 17.516], [4.312, 0.776, 15.269], [1.338, 5.069, 18.401], [5.467, 7.434, 14.303], [8.516, 5.724, 16.363], [9.24, 1.54, 15.019], [2.557, 2.375, 21.637], [0.989, 2.8, 16.526], [4.617, 8.846, 19.514], [9.356, 6.205, 13.314], [7.97, 8.014, 15.24], [9.637, 1.059, 18.598], [7.651, 4.258, 14.116], [4.066, 6.012, 18.525], [6.375, 8.421, 11.074], [5.751, 0.759, 18.766]]}, "run_times": ["melt and quench of 2 cells with the learned potential PET-MAD, 64 runs (168 atoms): 2,013 to 5,289 s each on 4 vCPUs (AMD EPYC, Intel Xeon).", "r²SCAN relaxation, 127 runs (168 atoms): 137 to 1,746 s each on 16 vCPUs (AMD EPYC, Intel Xeon).", "HSE06 single point, 4 runs (168 atoms): 495 to 1,125 s each on 16 vCPUs (AMD EPYC, Intel Xeon).", "r²SCAN relaxation (168 atoms): 643 s on 16 vCPUs (AMD EPYC)."]}